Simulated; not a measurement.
{"formula": "TlBi(SeO4)2", "space_group": "R-3", "property": "effective masses", "method": {"name": "r²SCAN without spin–orbit coupling or phonons, as the bare bands' conductivity masses, averaged over each edge's carriers at 300 K", "program": "The DFT code and BoltzTraP2 26.3.1", "known_error": "Without spin–orbit coupling, masses in compounds of Tl, Pb, Bi, Po or At can be far off, and in our tests on two lead chalcogenides were about four times the measured ones or more."}, "notes": ["A carrier's mass is the harmonic mean over directions.", "The distance to the next band is the least at one k-point, among the states within 0.1 eV of the edge.", "Spin–orbit coupling on its heavy atoms can change the masses markedly.", "The remaining notes are on the crystal's structure and ground state.", "With spin–orbit coupling a gap in r²SCAN is usually too narrow, so it needn't be nearer the real one than the gap without."], "caution": "The crystal's structure or ground state is in some doubt; see the notes after the results.", "structure": {"cell": {"a": 5.305, "c": 24.467}, "sites": [["Tl", "3a", 0, 0, 0], ["Bi", "3b", 0, 0, 0.5], ["Se", "6c", 0, 0, 0.2477], ["O", "6c", 0, 0, 0.3139], ["O", "18f", -0.0036, 0.2916, 0.2239]], "relaxed_in": "r²SCAN", "starting_structure": "a calculated one from the Alexandria database"}, "values": {"electron_mass_mₑ": 0.88, "electron_masses_by_direction_mₑ": {"in the ab plane": 0.63, "along c": 4.4}, "electron_density_of_states_mass_mₑ": 1.1, "effective_density_of_conduction_states_at_300_K_per_cm3": 2.8e+19, "conduction_bottom_at": "Γ", "distance_to_the_next_conduction_band_eV": 1.02, "hole_mass_mₑ": 1.5, "hole_masses_by_direction_mₑ": {"in the ab plane": 2.5, "along c": 0.82}, "hole_density_of_states_mass_mₑ": 1.7, "effective_density_of_valence_states_at_300_K_per_cm3": 5.4e+19, "valence_top_at": "Γ", "distance_to_the_next_valence_band_eV": 0.71}, "ground_state": {"method": "r²SCAN", "program": "dft", "energy_above_hull_meV_per_atom": 17, "magnetic_order": "none"}, "notes_on_the_results": {"notes": ["The remaining notes are on the crystal's structure and ground state.", "The crystal lies 17 meV per atom above another structure of this formula, one built by analogy with a form of TlBiS₂O₈, in space group C2/c.", "Without spin–orbit coupling, a wide gap in r²SCAN of an oxide of Bi is typically within about 10% of the measured edge of absorption."]}, "run_times": {"this_property": ["r²SCAN single point with band energies (12 atoms, 49 k-points, bands at 46 k-points): 15 s on 4 vCPUs (Intel Xeon).", "r²SCAN single point with band energies, 4 runs (12 atoms, 49 k-points): from 11 s (bands at 320 k-points) to 15 s (bands at 288 k-points) on 16 vCPUs (Intel Xeon), summing to 52 s.", "BoltzTraP2, band interpolation and Boltzmann transport (12 atoms, 3 bands, 573 irreducible k-points): 5 s on 4 vCPUs (Intel Xeon).", "Together these used 15 vCPU-minutes."]}}